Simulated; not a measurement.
{"pair": "In–Ta", "atomic_numbers": [49, 73], "series": ["Short-range repulsion between In and another atom", "Short-range repulsion between Ta and another atom"], "about": "The energy of two neutral atoms as they're pushed together, over that of the separate atoms in the same method. It sets how an ion scatters and slows in plasma etching, sputtering and implantation. Each value is that of the lowest electronic state found with the nuclei at rest. A real collision can be too fast to stay in that state, and can eject electrons, and in a solid the neighbours change the last few eV.", "method": "All-electron calculations in PySCF, spin-unrestricted, with scalar relativity (spin-free X2C), Gaussian nuclei, density fitting and no spin–orbit coupling. The basis is Dyall's uncontracted all-electron triple-zeta one, to which we added even-tempered diffuse functions, and d and f functions in its gaps. It has no counterpoise correction. Of the functionals, r²SCAN is the main one, and only ωB97M-V has a term for dispersion.", "search": "At each distance r²SCAN searched the spins and the numbers of filled σ, π, δ and φ orbitals, in the like double-zeta basis, with real orbitals and the symmetry C2v. It moved one electron at a time, tried the neighbouring distances' configurations and orbitals, and tried opposite spins on the two atoms. The other methods ranked up to twelve of its configurations within 2 eV of its lowest, in that basis. Its own lowest few and each of theirs were then run in the triple-zeta basis, where each method gives its lowest. They all start from r²SCAN's orbitals, so they can miss a state that it puts higher or lacks, as where Hartree–Fock would part the two spins further, or slide into another of the same symmetry. No solution's stability was tested, so one may be a saddle point, and too high. For each free atom, up to eight within 2 eV were run in every method. A d-block atom was also run from every high-spin filling of its s and d orbitals, and of their hybrids. Under about 100 eV, Hartree–Fock then made a like search of its own for the pair, and gives the lower of its two results. MP2 and CCSD(T) weren't run on that search's states.", "correlated_methods": "CCSD(T) is unrestricted MP2 in the triple-zeta basis, plus the difference between CCSD(T) and MP2 in the double-zeta one, without its highest empty orbitals. For the pair it's the lowest over the configurations that are lowest in r²SCAN, ωB97M-V or MP2. A run with an amplitude over 0.6 has broken down, and isn't counted, for the pair or for an atom. CCSD(T) also needs the same Hartree–Fock determinant in both bases. So under 100 eV it isn't given where a jump in the difference between their MP2 correlation energies suggests otherwise, as at about 0.2% of points. MP2 and CCSD(T) correlate the outer 38 of the 122 electrons, and are given only at distances where a gap still lies between those and the rest. In MP2 tests of four heavy pairs that freeze shallow shells, that raised the repulsion by up to 4% at 20 to 110 eV, and by up to 16% at a few eV.", "formulas": "ZBL, Kr–C and Molière aren't calculations of this pair. They're the general screened Coulomb formulas that simulators of sputtering and implantation use, with the last two on Firsov's screening length, as in SDTrimSP's manual (Mutzke et al., report IPP 2019-02).", "numerical_checks": "A sample of 89 pairs was searched again, about twice as widely. Atoms with open d shells are the hardest to search, and there is one such atom in 39 of those pairs, and two in 14. Of the sample's 1845 distances, the second search was over 0.05 eV lower at 5 (at worst by 0.08 eV, for Mg–La at 2.2 Å, or 4% of its energy of 2.11 eV), and the first at 4 (at worst by 0.12 eV, for Br–Zr at 2 Å, or 7.1% of its energy of -1.67 eV). At 24 test geometries of 12 pairs, a much finer grid, exact integrals on the same density, and dropping fewer nearly dependent functions each moved r²SCAN's repulsion by at most 0.004 eV, and at most 0.7%.", "lab_check": "This sort of pair hasn't been checked against measurements, which we have only for pairs of noble gases. Pairs of noble gases missed our check against 26 curves of 14 pairs, which were fitted to the scattering of fast beams between 1954 and 1974, and mostly come from one review (Leonas, Sov. Phys. Usp. 15, 266 (1973)). At the middles of those curves, from 0.4 to 78 eV, r²SCAN's closest approach is off by a mean 5.4% (the mark was 5%, the signed mean is +3.7% and the worst 13%), CCSD(T)'s by 5.4% and the ZBL formula's by 9.7%. In its changes between pairs, of a mean 0.61 Å, r²SCAN is off by 21% (the mark was a third), with the right sign in 219 of the 222 over 0.1 Å.", "doubts": ["All the methods lack spin–orbit coupling, which is strong in Ta. In rough tests of six pairs with W, Pt, Pb or Bi (smeared r²SCAN without spin, in the double-zeta basis), it raised the repulsion by 8 to 48% at 2 to 5 eV, and moved it by up to 5% near 35 eV, and by at most 0.6% over 200 eV. So the last few eV are probably too low, and the free atom's spin needn't be the real one's."], "free_atoms_in_r²SCAN": {"In": {"spin": 1, "highest_filled_level_eV": -3.06}, "Ta": {"spin": 3, "highest_filled_level_eV": -4.72}}, "energies_eV": [{"distance_Å": 0.4, "r²SCAN": 7961.8, "LDA": 7942.1, "PBE0": 7957.2, "ωB97M-V": 7962.3, "Hartree–Fock": 7969.1, "ZBL": 8737.1, "Kr–C": 7672.6, "Molière": 9262.0}, {"distance_Å": 0.45, "r²SCAN": 5485.4, "LDA": 5470.1, "PBE0": 5481.7, "ωB97M-V": 5485.6, "Hartree–Fock": 5488.8, "MP2": 5490.5, "CCSD(T)": 5490.8, "ZBL": 6160.5, "Kr–C": 5345.0, "Molière": 6705.2}, {"distance_Å": 0.5, "r²SCAN": 3883.7, "LDA": 3871.3, "PBE0": 3881.3, "ωB97M-V": 3884.7, "Hartree–Fock": 3887.9, "ZBL": 4443.6, "Kr–C": 3808.0, "Molière": 4927.7}, {"distance_Å": 0.6, "r²SCAN": 2102.3, "LDA": 2093.4, "PBE0": 2101.3, "ωB97M-V": 2104.0, "Hartree–Fock": 2107.3, "ZBL": 2437.0, "Kr–C": 2038.1, "Molière": 2748.3}, {"distance_Å": 0.7, "r²SCAN": 1202.7, "LDA": 1195.8, "PBE0": 1202.3, "ωB97M-V": 1204.6, "Hartree–Fock": 1209.2, "ZBL": 1409.1, "Kr–C": 1150.4, "Molière": 1579.6}, {"distance_Å": 0.8, "r²SCAN": 704.8, "LDA": 699.4, "PBE0": 704.8, "ωB97M-V": 706.6, "Hartree–Fock": 711.0, "ZBL": 847.6, "Kr–C": 674.2, "Molière": 927.3}, {"distance_Å": 0.9, "r²SCAN": 426.4, "LDA": 422.2, "PBE0": 426.6, "ωB97M-V": 428.0, "Hartree–Fock": 431.5, "ZBL": 526.2, "Kr–C": 406.0, "Molière": 553.1}, {"distance_Å": 1.0, "r²SCAN": 267.3, "LDA": 264.0, "PBE0": 267.6, "ωB97M-V": 268.7, "Hartree–Fock": 271.7, "MP2": 266.3, "CCSD(T)": 268.2, "ZBL": 335.5, "Kr–C": 249.4, "Molière": 334.1}, {"distance_Å": 1.1, "r²SCAN": 172.3, "LDA": 169.4, "PBE0": 172.7, "ωB97M-V": 173.7, "Hartree–Fock": 176.5, "MP2": 171.5, "CCSD(T)": 173.2, "ZBL": 219.0, "Kr–C": 155.4, "Molière": 203.8}, {"distance_Å": 1.2, "r²SCAN": 113.2, "LDA": 110.4, "PBE0": 113.4, "ωB97M-V": 114.3, "Hartree–Fock": 117.3, "MP2": 112.4, "CCSD(T)": 114.0, "ZBL": 146.0, "Kr–C": 97.98, "Molière": 125.4}, {"distance_Å": 1.3, "r²SCAN": 74.77, "LDA": 72.33, "PBE0": 75.09, "ωB97M-V": 75.9, "Hartree–Fock": 78.85, "MP2": 74.19, "CCSD(T)": 75.66, "ZBL": 99.16, "Kr–C": 62.31, "Molière": 77.68}, {"distance_Å": 1.4, "r²SCAN": 49.62, "LDA": 47.5, "PBE0": 49.99, "ωB97M-V": 50.76, "Hartree–Fock": 53.56, "MP2": 49.29, "CCSD(T)": 50.56, "ZBL": 68.54, "Kr–C": 39.91, "Molière": 48.41}, {"distance_Å": 1.5, "r²SCAN": 33.01, "LDA": 31.19, "PBE0": 33.43, "ωB97M-V": 34.16, "Hartree–Fock": 36.72, "MP2": 32.92, "CCSD(T)": 33.97, "ZBL": 48.12, "Kr–C": 25.71, "Molière": 30.32}, {"distance_Å": 1.6, "r²SCAN": 21.96, "LDA": 20.33, "PBE0": 22.39, "ωB97M-V": 23.04, "Hartree–Fock": 25.4, "MP2": 22.04, "CCSD(T)": 22.88, "ZBL": 34.26, "Kr–C": 16.64, "Molière": 19.08}, {"distance_Å": 1.8, "r²SCAN": 9.187, "LDA": 7.699, "PBE0": 9.647, "ωB97M-V": 10.08, "Hartree–Fock": 11.89, "MP2": 8.726, "CCSD(T)": 9.595, "ZBL": 18.0, "Kr–C": 7.059, "Molière": 7.637}, {"distance_Å": 2.0, "r²SCAN": 3.281, "LDA": 1.855, "PBE0": 3.606, "ωB97M-V": 3.955, "Hartree–Fock": 5.179, "MP2": 2.716, "CCSD(T)": 3.384, "ZBL": 9.831, "Kr–C": 3.033, "Molière": 3.096}, {"distance_Å": 2.2, "r²SCAN": 0.202, "LDA": -0.639, "PBE0": 0.499, "ωB97M-V": 0.991, "Hartree–Fock": 1.853, "MP2": 0.106, "CCSD(T)": 0.62, "ZBL": 5.526, "Kr–C": 1.316, "Molière": 1.267}, {"distance_Å": 2.4, "r²SCAN": -1.158, "LDA": -1.961, "PBE0": -0.966, "ωB97M-V": -0.594, "Hartree–Fock": 0.317, "MP2": -0.805, "CCSD(T)": -0.83, "ZBL": 3.173, "Kr–C": 0.576, "Molière": 0.523}, {"distance_Å": 2.6, "r²SCAN": -1.731, "LDA": -2.522, "PBE0": -1.62, "ωB97M-V": -1.227, "Hartree–Fock": -0.309, "MP2": -1.292, "CCSD(T)": -1.461, "ZBL": 1.851, "Kr–C": 0.254, "Molière": 0.218}], "closest_approach": {"about": "The turning point of a head-on collision with that energy in the centre-of-mass frame, by interpolating each method's energies.", "values": [{"energy_eV": 1, "distance_Å": {"r²SCAN": 2.131, "LDA": 2.053, "PBE0": 2.156, "ωB97M-V": 2.199, "Hartree–Fock": 2.29, "MP2": 2.107, "CCSD(T)": 2.163, "ZBL": 2.834, "Kr–C": 2.266, "Molière": 2.253}, "formulas'_errors_in_%_of_r²SCAN's_distance": {"ZBL": 33.0, "Kr–C": 6.3, "Molière": 5.7}, "of_the_methods_but_Hartree–Fock": {"spread_in_%_of_r²SCAN's_distance": 6.8, "against_ZBL": "all stop the atoms closer together"}}, {"energy_eV": 3, "distance_Å": {"r²SCAN": 2.014, "LDA": 1.945, "PBE0": 2.03, "ωB97M-V": 2.051, "Hartree–Fock": 2.113, "MP2": 1.985, "CCSD(T)": 2.02, "ZBL": 2.421, "Kr–C": 2.003, "Molière": 2.007}, "formulas'_errors_in_%_of_r²SCAN's_distance": {"ZBL": 20.2, "Kr–C": -0.6, "Molière": -0.3}, "of_the_methods_but_Hartree–Fock": {"spread_in_%_of_r²SCAN's_distance": 5.3, "against_ZBL": "all stop the atoms closer together"}}, {"energy_eV": 10, "distance_Å": {"r²SCAN": 1.781, "LDA": 1.75, "PBE0": 1.792, "ωB97M-V": 1.802, "Hartree–Fock": 1.844, "MP2": 1.772, "CCSD(T)": 1.791, "ZBL": 1.994, "Kr–C": 1.718, "Molière": 1.741}, "formulas'_errors_in_%_of_r²SCAN's_distance": {"ZBL": 12.0, "Kr–C": -3.5, "Molière": -2.3}, "of_the_methods_but_Hartree–Fock": {"spread_in_%_of_r²SCAN's_distance": 2.9, "against_ZBL": "all stop the atoms closer together"}}, {"energy_eV": 30, "distance_Å": {"r²SCAN": 1.524, "LDA": 1.509, "PBE0": 1.527, "ωB97M-V": 1.533, "Hartree–Fock": 1.555, "MP2": 1.523, "CCSD(T)": 1.532, "ZBL": 1.64, "Kr–C": 1.465, "Molière": 1.502}, "formulas'_errors_in_%_of_r²SCAN's_distance": {"ZBL": 7.7, "Kr–C": -3.9, "Molière": -1.4}, "of_the_methods_but_Hartree–Fock": {"spread_in_%_of_r²SCAN's_distance": 1.6, "against_ZBL": "all stop the atoms closer together"}}, {"energy_eV": 100, "distance_Å": {"r²SCAN": 1.23, "LDA": 1.223, "PBE0": 1.23, "ωB97M-V": 1.232, "Hartree–Fock": 1.24, "MP2": 1.228, "CCSD(T)": 1.232, "ZBL": 1.298, "Kr–C": 1.196, "Molière": 1.247}, "formulas'_errors_in_%_of_r²SCAN's_distance": {"ZBL": 5.5, "Kr–C": -2.8, "Molière": 1.4}, "of_the_methods_but_Hartree–Fock": {"spread_in_%_of_r²SCAN's_distance": 0.7, "against_ZBL": "all stop the atoms closer together"}}, {"energy_eV": 300, "distance_Å": {"r²SCAN": 0.975, "LDA": 0.972, "PBE0": 0.975, "ωB97M-V": 0.976, "Hartree–Fock": 0.978, "ZBL": 1.026, "Kr–C": 0.962, "Molière": 1.022}, "formulas'_errors_in_%_of_r²SCAN's_distance": {"ZBL": 5.2, "Kr–C": -1.3, "Molière": 4.8}, "of_the_methods_but_Hartree–Fock": {"spread_in_%_of_r²SCAN's_distance": 0.4, "against_ZBL": "all stop the atoms closer together"}}, {"energy_eV": 1000, "distance_Å": {"r²SCAN": 0.734, "LDA": 0.733, "PBE0": 0.734, "ωB97M-V": 0.734, "Hartree–Fock": 0.735, "ZBL": 0.767, "Kr–C": 0.726, "Molière": 0.786}, "formulas'_errors_in_%_of_r²SCAN's_distance": {"ZBL": 4.5, "Kr–C": -1.1, "Molière": 7.0}, "of_the_methods_but_Hartree–Fock": {"spread_in_%_of_r²SCAN's_distance": 0.2, "against_ZBL": "all stop the atoms closer together"}}, {"energy_eV": 3000, "distance_Å": {"r²SCAN": 0.54, "LDA": 0.54, "PBE0": 0.54, "ωB97M-V": 0.541, "Hartree–Fock": 0.541, "ZBL": 0.564, "Kr–C": 0.537, "Molière": 0.585}, "formulas'_errors_in_%_of_r²SCAN's_distance": {"ZBL": 4.4, "Kr–C": -0.6, "Molière": 8.2}, "of_the_methods_but_Hartree–Fock": {"spread_in_%_of_r²SCAN's_distance": 0.1, "against_ZBL": "all stop the atoms closer together"}}]}, "momentum_transfer_cross_section": {"about": "The classical scattering integral of 1 − cos θ over the impact area, at that energy in the centre-of-mass frame, by our own quadrature. A calculated curve counts only where it's positive, so the pair's attraction is left out. The nuclear stopping is the energy that the moving atom loses to one at rest, integrated over the impact area, and so is that area times half its loss in a head-on collision. It's for the elements' mean masses, and leaves out electronic stopping.", "values": [{"energy_eV": 100, "area_Å²": {"r²SCAN": 5.45, "LDA": 5.39, "PBE0": 5.46, "ωB97M-V": 5.48, "Hartree–Fock": 5.57, "MP2": 5.45, "CCSD(T)": 5.48, "ZBL": 6.07, "Kr–C": 5.07, "Molière": 5.45}, "formulas'_errors_in_%_of_r²SCAN's_area": {"ZBL": 11.4, "Kr–C": -7.1, "Molière": -0.1}, "nuclear_stopping": {"In on Ta": {"energy_in_the_laboratory_eV": 163, "eV_Å²": {"r²SCAN": 423.0, "ZBL": 471.0}}, "Ta on In": {"energy_in_the_laboratory_eV": 258, "eV_Å²": {"r²SCAN": 667.0, "ZBL": 743.0}}}}, {"energy_eV": 300, "area_Å²": {"r²SCAN": 3.5, "LDA": 3.48, "PBE0": 3.5, "ωB97M-V": 3.51, "Hartree–Fock": 3.53, "ZBL": 3.86, "Kr–C": 3.36, "Molière": 3.74}, "formulas'_errors_in_%_of_r²SCAN's_area": {"ZBL": 10.2, "Kr–C": -4.0, "Molière": 6.8}, "nuclear_stopping": {"In on Ta": {"energy_in_the_laboratory_eV": 490, "eV_Å²": {"r²SCAN": 816.0, "ZBL": 899.0}}, "Ta on In": {"energy_in_the_laboratory_eV": 773, "eV_Å²": {"r²SCAN": 1290.0, "ZBL": 1420.0}}}}, {"energy_eV": 1000, "area_Å²": {"r²SCAN": 2.02, "LDA": 2.02, "PBE0": 2.02, "ωB97M-V": 2.02, "Hartree–Fock": 2.03, "ZBL": 2.22, "Kr–C": 1.98, "Molière": 2.29}, "formulas'_errors_in_%_of_r²SCAN's_area": {"ZBL": 9.6, "Kr–C": -2.1, "Molière": 13.4}, "nuclear_stopping": {"In on Ta": {"energy_in_the_laboratory_eV": 1635, "eV_Å²": {"r²SCAN": 1570.0, "ZBL": 1720.0}}, "Ta on In": {"energy_in_the_laboratory_eV": 2576, "eV_Å²": {"r²SCAN": 2470.0, "ZBL": 2710.0}}}}, {"energy_eV": 3000, "area_Å²": {"r²SCAN": 1.14, "LDA": 1.14, "PBE0": 1.14, "ωB97M-V": 1.14, "Hartree–Fock": 1.14, "ZBL": 1.24, "Kr–C": 1.12, "Molière": 1.33}, "formulas'_errors_in_%_of_r²SCAN's_area": {"ZBL": 8.8, "Kr–C": -1.7, "Molière": 16.5}, "nuclear_stopping": {"In on Ta": {"energy_in_the_laboratory_eV": 4904, "eV_Å²": {"r²SCAN": 2660.0, "ZBL": 2900.0}}, "Ta on In": {"energy_in_the_laboratory_eV": 7728, "eV_Å²": {"r²SCAN": 4200.0, "ZBL": 4570.0}}}}]}, "electronic_states": {"about": "In r²SCAN. The screening is the energy as a share of the bare nuclei's repulsion. The spin is the excess of electrons with one spin over those with the other, or 2S. Where S² is well over S(S + 1), the determinant mixes several spin states, and its spin needn't be the true ground state's. Other methods' spins are given where their lowest configuration's differs. A dipole is positive if the second atom's end is. The next configuration's energy is over the lowest's, and is given only where one that was run lies within 1 eV. It has to differ in its numbers of σ, π, δ or φ electrons, or of doubly filled orbitals.", "values": [{"distance_Å": 0.4, "screening": 0.0618, "electrons": "43 σ, 50 π, 24 δ, 5 φ", "spin": 2, "S²": 3.03, "highest_filled_level_eV": -4.64, "dipole_D": -0.1, "spin_in_other_methods": {"LDA": 0}, "next_configuration_eV": 0.77, "starts_tried": 17}, {"distance_Å": 0.45, "screening": 0.0479, "electrons": "43 σ, 51 π, 24 δ, 4 φ", "spin": 2, "S²": 2.03, "highest_filled_level_eV": -4.35, "dipole_D": 1.75, "spin_in_other_methods": {"ωB97M-V": 0}, "next_configuration_eV": 0.13, "starts_tried": 16}, {"distance_Å": 0.5, "screening": 0.0377, "electrons": "43 σ, 51 π, 24 δ, 4 φ", "spin": 2, "S²": 2.01, "highest_filled_level_eV": -3.99, "dipole_D": 3.42, "spin_in_other_methods": {"ωB97M-V": 0}, "next_configuration_eV": 0.28, "starts_tried": 18}, {"distance_Å": 0.6, "screening": 0.0245, "electrons": "43 σ, 51 π, 24 δ, 4 φ", "spin": 2, "S²": 2.02, "highest_filled_level_eV": -3.78, "dipole_D": 4.39, "spin_in_other_methods": {"Hartree–Fock": 4}, "next_configuration_eV": 0.08, "starts_tried": 23}, {"distance_Å": 0.7, "screening": 0.0163, "electrons": "44 σ, 50 π, 24 δ, 4 φ", "spin": 2, "S²": 2.02, "highest_filled_level_eV": -4.35, "dipole_D": 4.23, "next_configuration_eV": 0.77, "starts_tried": 20}, {"distance_Å": 0.8, "screening": 0.0109, "electrons": "44 σ, 50 π, 24 δ, 4 φ", "spin": 2, "S²": 2.02, "highest_filled_level_eV": -3.81, "dipole_D": 3.55, "spin_in_other_methods": {"Hartree–Fock": 4}, "next_configuration_eV": 0.37, "starts_tried": 20}, {"distance_Å": 0.9, "screening": 0.00745, "electrons": "44 σ, 50 π, 24 δ, 4 φ", "spin": 2, "S²": 2.02, "highest_filled_level_eV": -3.51, "dipole_D": 3.31, "spin_in_other_methods": {"Hartree–Fock": 4}, "next_configuration_eV": 0.08, "starts_tried": 21}, {"distance_Å": 1.0, "screening": 0.00519, "electrons": "45 σ, 50 π, 23 δ, 4 φ", "spin": 4, "S²": 6.01, "highest_filled_level_eV": -4.49, "dipole_D": 0.58, "spin_in_other_methods": {"LDA": 2, "ωB97M-V": 2}, "next_configuration_eV": 0.13, "starts_tried": 27}, {"distance_Å": 1.1, "screening": 0.00368, "electrons": "45 σ, 50 π, 23 δ, 4 φ", "spin": 4, "S²": 6.01, "highest_filled_level_eV": -4.64, "dipole_D": 1.09, "next_configuration_eV": 0.4, "starts_tried": 20}, {"distance_Å": 1.2, "screening": 0.00264, "electrons": "45 σ, 51 π, 22 δ, 4 φ", "spin": 4, "S²": 6.02, "highest_filled_level_eV": -4.44, "dipole_D": 3.44, "next_configuration_eV": 0.04, "starts_tried": 22}, {"distance_Å": 1.3, "screening": 0.00189, "electrons": "45 σ, 51 π, 22 δ, 4 φ", "spin": 4, "S²": 6.03, "highest_filled_level_eV": -4.3, "dipole_D": 3.38, "next_configuration_eV": 0.58, "starts_tried": 17}, {"distance_Å": 1.4, "screening": 0.00135, "electrons": "45 σ, 51 π, 22 δ, 4 φ", "spin": 4, "S²": 6.05, "highest_filled_level_eV": -4.21, "dipole_D": 3.12, "next_configuration_eV": 0.71, "starts_tried": 16}, {"distance_Å": 1.5, "screening": 0.000961, "electrons": "45 σ, 51 π, 22 δ, 4 φ", "spin": 4, "S²": 6.06, "highest_filled_level_eV": -4.14, "dipole_D": 2.78, "next_configuration_eV": 0.37, "starts_tried": 22}, {"distance_Å": 1.6, "screening": 0.000682, "electrons": "45 σ, 51 π, 22 δ, 4 φ", "spin": 4, "S²": 6.06, "highest_filled_level_eV": -4.08, "dipole_D": 2.39, "spin_in_other_methods": {"LDA": 2, "ωB97M-V": 2, "CCSD(T)": 2}, "next_configuration_eV": 0.02, "starts_tried": 27}, {"distance_Å": 1.8, "screening": 0.000321, "electrons": "45 σ, 52 π, 21 δ, 4 φ", "spin": 2, "S²": 2.09, "highest_filled_level_eV": -4.27, "dipole_D": 2.3, "spin_in_other_methods": {"LDA": 0, "ωB97M-V": 0, "Hartree–Fock": 6, "MP2": 0, "CCSD(T)": 0}, "next_configuration_eV": 0.31, "starts_tried": 20}, {"distance_Å": 2.0, "screening": 0.000127, "electrons": "46 σ, 50 π, 22 δ, 4 φ", "spin": 6, "S²": 12.01, "highest_filled_level_eV": -3.75, "dipole_D": 0.98, "spin_in_other_methods": {"LDA": 0, "ωB97M-V": 0, "MP2": 0, "CCSD(T)": 0}, "next_configuration_eV": 0.1, "starts_tried": 22}, {"distance_Å": 2.2, "screening": 8.62e-06, "electrons": "46 σ, 50 π, 22 δ, 4 φ", "spin": 6, "S²": 12.01, "highest_filled_level_eV": -3.55, "dipole_D": 1.24, "spin_in_other_methods": {"LDA": 0, "ωB97M-V": 4, "MP2": 0, "CCSD(T)": 0}, "next_configuration_eV": 0.25, "starts_tried": 22}, {"distance_Å": 2.4, "screening": -5.39e-05, "electrons": "46 σ, 50 π, 22 δ, 4 φ", "spin": 6, "S²": 12.01, "highest_filled_level_eV": -3.46, "dipole_D": 1.33, "spin_in_other_methods": {"LDA": 4, "PBE0": 4, "ωB97M-V": 4, "CCSD(T)": 4}, "next_configuration_eV": 0.06, "starts_tried": 20}, {"distance_Å": 2.6, "screening": -8.74e-05, "electrons": "47 σ, 50 π, 21 δ, 4 φ", "spin": 4, "S²": 6.05, "highest_filled_level_eV": -4.28, "dipole_D": 0.08, "next_configuration_eV": 0.1, "starts_tried": 21}]}, "convergence_with_the_basis": [{"distance_Å": 0.5, "r²SCAN_eV": {"double_zeta": 3919.9, "triple_zeta": 3883.7, "quadruple_zeta": 3872.3}, "triple_over_quadruple_in_%": 0.3}, {"distance_Å": 1.0, "r²SCAN_eV": {"double_zeta": 273.6, "triple_zeta": 267.3, "quadruple_zeta": 265.4}, "triple_over_quadruple_in_%": 0.7}, {"distance_Å": 1.5, "r²SCAN_eV": {"double_zeta": 33.52, "triple_zeta": 33.01, "quadruple_zeta": 32.69}, "triple_over_quadruple_in_%": 1.0}, {"distance_Å": 2.0, "r²SCAN_eV": {"double_zeta": 3.349, "triple_zeta": 3.281, "quadruple_zeta": 3.25}, "triple_over_quadruple_in_%": 1.0}], "against_VASP": {"about": "How close VASP's PAW files can come. These are other runs than those above: r²SCAN without spin and with Fermi smearing of 0.3 eV, for the pair and its atoms, so that both codes treat spin and occupations alike. The values are free energies. VASP had its PBE-made files, a cubic box of 11 Å and the stated cutoff. Its error is against PySCF with all electrons, and includes those of its frozen cores, its overlapping spheres, its cutoff and its box, and that of PySCF's basis. The box's reached 3.5% in tests with Cs, at 3 eV. VASP's error is given as a percentage only where the all-electron repulsion is over 3 eV. A null is a run that didn't converge or finish, as VASP's may not where its spheres overlap far.", "values": [{"distance_Å": 1.1, "all_electrons_eV": 171.8, "VASP_eV": {"In and Ta at 400 eV": 34.85, "In_d and Ta_pv at 400 eV": 120.5, "In_sv_GW and Ta_sv_GW at 900 eV": 185.7}, "error_in_%": {"In and Ta at 400 eV": -79.7, "In_d and Ta_pv at 400 eV": -29.9, "In_sv_GW and Ta_sv_GW at 900 eV": 8.1}}, {"distance_Å": 1.2, "all_electrons_eV": 112.7, "VASP_eV": {"In and Ta at 400 eV": 28.02, "In_d and Ta_pv at 400 eV": 83.79, "In_sv_GW and Ta_sv_GW at 900 eV": 119.0}, "error_in_%": {"In and Ta at 400 eV": -75.1, "In_d and Ta_pv at 400 eV": -25.7, "In_sv_GW and Ta_sv_GW at 900 eV": 5.6}}, {"distance_Å": 1.3, "all_electrons_eV": 74.65, "VASP_eV": {"In and Ta at 400 eV": 22.56, "In_d and Ta_pv at 400 eV": 58.6, "In_sv_GW and Ta_sv_GW at 900 eV": 77.04}, "error_in_%": {"In and Ta at 400 eV": -69.8, "In_d and Ta_pv at 400 eV": -21.5, "In_sv_GW and Ta_sv_GW at 900 eV": 3.2}}, {"distance_Å": 1.4, "all_electrons_eV": 49.57, "VASP_eV": {"In and Ta at 400 eV": 17.99, "In_d and Ta_pv at 400 eV": 40.98, "In_sv_GW and Ta_sv_GW at 900 eV": 50.4}, "error_in_%": {"In and Ta at 400 eV": -63.7, "In_d and Ta_pv at 400 eV": -17.3, "In_sv_GW and Ta_sv_GW at 900 eV": 1.7}}, {"distance_Å": 1.5, "all_electrons_eV": 32.84, "VASP_eV": {"In and Ta at 400 eV": 14.08, "In_d and Ta_pv at 400 eV": 28.47, "In_sv_GW and Ta_sv_GW at 900 eV": 33.16}, "error_in_%": {"In and Ta at 400 eV": -57.1, "In_d and Ta_pv at 400 eV": -13.3, "In_sv_GW and Ta_sv_GW at 900 eV": 1.0}}, {"distance_Å": 1.6, "all_electrons_eV": 21.56, "VASP_eV": {"In and Ta at 400 eV": 10.71, "In_d and Ta_pv at 400 eV": 19.49, "In_sv_GW and Ta_sv_GW at 900 eV": 21.73}, "error_in_%": {"In and Ta at 400 eV": -50.3, "In_d and Ta_pv at 400 eV": -9.6, "In_sv_GW and Ta_sv_GW at 900 eV": 0.8}}, {"distance_Å": 1.8, "all_electrons_eV": 8.673, "VASP_eV": {"In and Ta at 400 eV": 5.337, "In_d and Ta_pv at 400 eV": 8.356, "In_sv_GW and Ta_sv_GW at 900 eV": 8.725}, "error_in_%": {"In and Ta at 400 eV": -38.5, "In_d and Ta_pv at 400 eV": -3.7, "In_sv_GW and Ta_sv_GW at 900 eV": 0.6}}, {"distance_Å": 2.0, "all_electrons_eV": 2.656, "VASP_eV": {"In and Ta at 400 eV": 1.703, "In_d and Ta_pv at 400 eV": 2.666, "In_sv_GW and Ta_sv_GW at 900 eV": 2.653}}, {"distance_Å": 2.2, "all_electrons_eV": -0.124, "VASP_eV": {"In and Ta at 400 eV": -0.393, "In_d and Ta_pv at 400 eV": -0.098, "In_sv_GW and Ta_sv_GW at 900 eV": -0.13}}, {"distance_Å": 2.4, "all_electrons_eV": -1.333, "VASP_eV": {"In and Ta at 400 eV": -1.404, "In_d and Ta_pv at 400 eV": -1.31, "In_sv_GW and Ta_sv_GW at 900 eV": -1.329}}]}, "notes_on_the_results": {"doubts": ["CCSD(T) gave no result at 0.4 Å, as it or its Hartree–Fock run didn't converge, or its frozen orbitals had no gap above them in the smaller basis."]}, "run_times": ["a free atom's levels in PySCF, in r²SCAN and then Hartree–Fock, to choose its frozen core, 2 runs (1 atoms): 3 to 37 s each on 16 vCPUs (AMD EPYC).", "all-electron runs of a free atom in PySCF: a search of its configurations in r²SCAN, and then LDA, PBE0, ωB97M-V, Hartree–Fock, MP2 and CCSD(T), 2 runs (1 atoms): 30 to 388 s each on 16 vCPUs (AMD EPYC, Intel Xeon).", "all-electron runs of the pair at each distance in PySCF: a search of its configurations in r²SCAN, and then LDA, PBE0, ωB97M-V, Hartree–Fock, MP2 and CCSD(T) (2 atoms): 16,927 s on 32 vCPUs (Intel Xeon).", "a search of the pair's configurations, in all-electron Hartree–Fock in PySCF (2 atoms): 5,936 s on 32 vCPUs (Intel Xeon).", "all-electron runs of a free atom in PySCF, from each high-spin filling of its s and d orbitals: r²SCAN, LDA, PBE0, ωB97M-V, Hartree–Fock, MP2 and CCSD(T) (1 atoms): 281 s on 16 vCPUs (Intel Xeon).", "all-electron r²SCAN single points without spin in PySCF, of the pair and its atoms (2 atoms): 546 s on 16 vCPUs (AMD EPYC)."]}